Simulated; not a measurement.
{"formula": "K4HfTe4", "space_group": "P4_2/nmc", "property": "orbital make-up of the electronic states", "method": {"name": "r²SCAN+rVV10, with Löwdin's projections of the states", "program": "our DFT code", "known_error": "In our tests on 61 crystals, our DFT code and VASP agreed within 0.05 eV on a centre and 1 point on a share nine times in ten, but another choice of orbitals often changes a share by 10 to 60% of itself, and typically moves a centre by 0.1 eV, or by 0.3 for an early metal's d and 0.7 for a metal's p."}, "notes": ["Our DFT code projects the states on free atoms' orbitals, made orthogonal by Löwdin's method, and our own script averages over energy, so counts and shares are approximate.", "A shell's centre is the mean energy of the middle 80% of its filled states, over all its element's atoms, and its marks are the means around their 10% and 90% points. Its count includes its share of the bonds, so a formally empty shell has one too.", "Energies are from the valence-band top, and states are counted down to −17 eV. A shell may have gaps between its marks, so its centre is a mean and needn't be a level. Weight in a distant band can pull a mark far out, and the centre too.", "The shares of the highest filled and the lowest empty state are means over any states that are degenerate with them. Those within 0.3 eV can differ, since a flatter band nearby can outweigh that state.", "The rest of the states lies in shells that aren't named, such as most elements' outer s, or in no orbital, as between the atoms. Most metals' empty p shells aren't projected on, so their neighbours' counts and shares take in part of that weight.", "These states are calculated without spin–orbit coupling, which would split Hf 5d and Te 5p.", "The remaining notes are on the crystal's structure and ground state.", "The gap in r²SCAN+rVV10 is typically 20 to 30% too narrow, by our tests."], "structure": {"origin_choice": 2, "cell": {"a": 9.914, "c": 7.523}, "sites": [["K", "8g", 0.25, 0.0252, 0.5834], ["Hf", "2a", 0.75, 0.25, 0.75], ["Te", "8g", 0.25, 0.5244, 0.0464]], "relaxed_in": "r²SCAN+rVV10", "starting_structure": "a calculated one from the Alexandria database"}, "values": {"filled_shells": {"K 3p": {"electrons_per_atom": 6.0, "centre_eV": -13.57, "lower_mark_eV": -13.6, "upper_mark_eV": -13.5}, "Hf 5d": {"electrons_per_atom": 2.9, "centre_eV": null, "lower_mark_eV": null, "upper_mark_eV": -1.0}, "Te 5s": {"electrons_per_atom": 1.8, "centre_eV": -9.6, "lower_mark_eV": -9.9, "upper_mark_eV": -9.4}, "Te 5p": {"electrons_per_atom": 4.9, "centre_eV": -1.1, "lower_mark_eV": -2.0, "upper_mark_eV": -0.3}}, "shares_within_0.3_eV_of_the_valence_band_top_percent": {"Te 5p": 97, "Hf 5d": 1, "the rest": 3}, "shares_within_0.3_eV_of_the_conduction_band_bottom_percent": {"Hf 5d": 62, "Te 5p": 16, "Te 5s": 2, "the rest": 20}, "shares_of_the_highest_filled_state_percent": {"Te 5p": 98, "the rest": 2}, "shares_of_the_lowest_empty_state_percent": {"Hf 5d": 53, "Te 5p": 17, "Te 5s": 3, "the rest": 27}}, "ground_state": {"method": "r²SCAN+rVV10", "program": "our DFT code", "energy_above_hull_meV_per_atom": 0, "magnetic_order": "none"}, "notes_on_the_results": {"notes": ["Part of Hf 5d lies far down, among the s bands, which pull its lower mark down to −6.2 eV, and can pull its centre too, which comes out at −1.54 eV, so neither is given as a value.", "The highest energy at which K 3p holds most of the states is −13.52 eV, and the next band begins 1.55 eV above that."]}, "run_times": {"this_property": ["Our DFT code, r²SCAN+rVV10 single point with density of states (18 atoms, 36 k-points, 288-point k-mesh for the density of states): 2.2 min on 16 vCPUs (Intel Xeon)."]}}